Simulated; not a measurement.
{"formula": "Bi2Ir2O7", "space_group": "Fd-3m", "property": "magnetic ground state among collinear orders", "method": {"name": "r²SCAN", "program": "dft", "known_error": "On oxides and halides that come out as metals without a U in our tests, it told rightly whether a magnet has a net moment or is an antiferromagnet in 25 of 44, and gave moments to 32 of 38 that have no magnetic order."}, "notes": ["The values leave out spin–orbit coupling."], "values": {"magnetic_order": "none", "kind_of_order_is_decided_in_this_method": true, "net_moment_μB_per_formula_unit": 0.0}, "structure": {"origin_choice": 2, "cell": {"a": 10.334}, "sites": [["Bi", "16c", 0, 0, 0], ["Ir", "16d", 0.5, 0.5, 0.5], ["O", "8a", 0.125, 0.125, 0.125], ["O", "48f", 0.4191, 0.125, 0.125]], "relaxed_in": "r²SCAN", "starting_structure": "a calculated one from the Materials Project"}, "ground_state": {"method": "r²SCAN", "program": "dft", "energy_above_hull_meV_per_atom": 0}, "notes_on_the_results": {"notes": ["No lower state came from starting with parallel or opposed spins."]}}